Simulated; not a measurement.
{"guest": "O", "face": "Ti(0001)", "about": "O on the face and between the atoms under it. That bears on whether it gathers at the face of a growing film of Ti, or is buried in it.", "coverage": "1 O atom in the cell, or 1.9 on each nm²", "method": "Plane-wave PAW DFT in VASP 6.6.1, with its usual datasets at 450 eV. rev-vdW-DF2 made the structures, from the proposals of the learned potential PET-MAD. RPBE, BEEF-vdW and r²SCAN+rVV10 are single points on those, with all lengths scaled to each one's own lattice. The face is an ideal one, in a small cell with no other defect, and energies are electronic unless they say otherwise. The slab is Ti42, 11.5 Å thick with its lowest 14 atoms held, in a cell of 0.51 nm² by 25 Å. Its k-mesh is 3×3 for structures and 5×5 for energies, which are extrapolated from a Gaussian smearing of 0.2 eV, and have a dipole correction. The slab's runs have no spin, and each state was tested for a magnet from one start in rev-vdW-DF2. Against rev-vdW-DF2's, lengths are +1.8% in RPBE, +0.7% in BEEF-vdW, +0.6% in r²SCAN+rVV10. A depth is measured from the surface that a ball of radius 4 Å traces as it rolls over the film's nuclei. An atom is on the face where that is negative, shallow down to 2.15 Å, and deep from there to 4.3 Å.", "search": "PET-MAD relaxed 93 starts of the atom, on the face and under it, and found 7 minima that leave the other atoms on their sites. DFT relaxed the lowest few of each zone. A zone's state is the lowest that ended there. Any structure in which whole planes of the film had slid was set aside, even if lower, since these values are for the unfaulted film. PET-MAD then tried 20 bands between near minima, and 48 pushes of the atom. A top is the highest saddle that DFT converged on the lowest route that was found between two states, and was followed down on both sides. A route may begin at any site on the face whose depth is less than −0.8 Å, since moves along the face are taken to be easier. A lower state or route may exist, and a hop this near the face needn't have the bulk's barrier.", "known_errors": ["Our check against measurements, mostly quoted ones, had only lone atoms in pure metals, with no halogen and only two on a lattice site. It added the interstitials' zero-point energies. For the deepest H's energy against the enthalpy of solution in the bulk, in 14 cases (H), rev-vdW-DF2 was off by a mean 0.11 eV (24% of their mean size), and by 21% in the changes between them, which met our mark. The first figure is 42% in RPBE, 52% in BEEF-vdW and 23% in r²SCAN+rVV10. For the face's state against the deepest, beside the enthalpy of segregation, in 15 cases (C, S, Si and H), rev-vdW-DF2 was off by a mean 0.29 eV (23% of their mean size), and by 56% in the changes between them, which missed our mark. The first figure is 25% in RPBE, 25% in BEEF-vdW and 30% in r²SCAN+rVV10. Those on a lattice site were off by 0.70 eV (50%) and 0.75 eV (79%), against measurements that we had marked beforehand as weak.", "For the barriers against measured ones, most of which are of diffusion in the bulk and were set beside the inner hop's, in 15 cases (C, H, N and O), rev-vdW-DF2 was off by a mean 0.24 eV (18% of their mean size), and by 34% in the changes between them, which missed our mark. The first figure is 17% in RPBE, 19% in BEEF-vdW and 19% in r²SCAN+rVV10.", "In random samples, the differences between a case's states and tops moved by a mean 0.01 eV (1% of their mean size) and at most 0.10 eV, in 174 cases, with two more k-points each way in rev-vdW-DF2. Lone atoms' formation energies then moved by a mean 0.01 eV (1% of their mean size) and at most 0.14 eV, in 171 cases. The Bader charges' grid wasn't tested.", "Our DFT code, a second code with its own datasets, differed on the energies between states and tops by a mean 0.02 eV (1% of their mean size) and at most 0.14 eV, in 122 cases, and in r²SCAN+rVV10 by a mean 0.02 eV (1% of their mean size) and at most 0.15 eV, in 122 cases. It didn't repeat the formation energies.", "On lattice sites, a larger slab moved those differences in rev-vdW-DF2 by a mean 0.11 eV (13% of their mean size) and at most 0.53 eV, in 18 cases, and the formation energies by a mean 0.09 eV (5% of their mean size) and at most 0.59 eV, in 20 cases.", "Between the atoms, a larger slab moved those differences in rev-vdW-DF2 by a mean 0.08 eV (4% of their mean size) and at most 0.37 eV, in 9 cases, and the formation energies by a mean 0.05 eV (4% of their mean size) and at most 0.20 eV, in 9 cases.", "With three times the starts, on the same potential, 1 of 119 states and 1 of 15 tops were new or over 0.05 eV lower."], "states": {"on the face": {"formation_energy_eV": {"from": "H2O less H2, in the gas", "rev-vdW-DF2": -3.67, "RPBE": -3.29, "BEEF-vdW": -3.56, "r²SCAN+rVV10": -4.01, "range": "0.72 eV, 20% of their mean size", "signs": "agree"}, "in_rev-vdW-DF2": {"depth_Å": -1.31, "height_over_the_clean_face's_outermost_atoms_Å": 1.1, "nearest_neighbours_Å": {"Ti": [1.93, 1.93, 1.93]}, "bader_charge_e": -1.23, "largest_move_of_a_film_atom_Å": 0.16, "strain_energy_of_the_film_without_its_guests_on_the_structures_mesh_eV": 0.09, "wavenumbers_cm-1": "398 399 469", "it_and_its_neighbours_Å": "O 0.00 0.00 1.10; Ti -0.56 1.57 0.13; Ti -1.08 -1.27 0.13; Ti 1.64 -0.30 0.13"}}, "shallow": {"formation_energy_eV": {"from": "H2O less H2, in the gas", "rev-vdW-DF2": -2.95, "RPBE": -2.21, "BEEF-vdW": -2.56, "r²SCAN+rVV10": -3.21, "range": "1.00 eV, 37% of their mean size", "signs": "agree"}, "energy_over_that_on_the_face_eV": {"rev-vdW-DF2": 0.71, "RPBE": 1.08, "BEEF-vdW": 1.0, "r²SCAN+rVV10": 0.8, "range": "0.37 eV, 41% of their mean size", "signs": "agree"}, "in_rev-vdW-DF2": {"depth_Å": 0.78, "height_over_the_clean_face's_outermost_atoms_Å": -1.02, "nearest_neighbours_Å": {"Ti": [2.04, 2.04, 2.04, 2.05, 2.05, 2.05]}, "bader_charge_e": -1.46, "largest_move_of_a_film_atom_Å": 0.15, "strain_energy_of_the_film_without_its_guests_on_the_structures_mesh_eV": 0.14, "wavenumbers_cm-1": "486 494 498", "it_and_its_neighbours_Å": "O 0.00 0.00 -1.02; Ti -1.65 0.31 -2.19; Ti 1.09 1.27 -2.19; Ti 0.55 -1.58 -2.19; Ti -0.56 1.59 0.14; Ti -1.10 -1.28 0.14; Ti 1.66 -0.31 0.14"}}, "deep": {"formation_energy_eV": {"from": "H2O less H2, in the gas", "rev-vdW-DF2": -3.63, "RPBE": -2.88, "BEEF-vdW": -3.24, "r²SCAN+rVV10": -3.92, "range": "1.04 eV, 30% of their mean size", "signs": "agree"}, "energy_over_that_on_the_face_eV": {"rev-vdW-DF2": 0.04, "RPBE": 0.41, "BEEF-vdW": 0.32, "r²SCAN+rVV10": 0.09, "range": "0.37 eV, 172% of their mean size", "signs": "agree"}, "in_rev-vdW-DF2": {"depth_Å": 3.01, "height_over_the_clean_face's_outermost_atoms_Å": -3.34, "nearest_neighbours_Å": {"Ti": [2.08, 2.08, 2.08, 2.08, 2.08, 2.08]}, "bader_charge_e": -1.44, "largest_move_of_a_film_atom_Å": 0.11, "strain_energy_of_the_film_without_its_guests_on_the_structures_mesh_eV": 0.06, "wavenumbers_cm-1": "459 460 483", "it_and_its_neighbours_Å": "O 0.00 0.00 -3.34; Ti -1.11 -1.28 -4.54; Ti 1.66 -0.33 -4.54; Ti -0.55 1.60 -4.54; Ti -1.65 0.32 -2.10; Ti 0.55 -1.59 -2.10; Ti 1.10 1.27 -2.10"}}}, "barriers": {"rates": "By transition-state theory for one atom, at kT/h over the highest in free energy of the top and the two states, with no tunnelling or count of equivalent paths. Only that atom vibrates, harmonically and as in rev-vdW-DF2, with modes under 50 cm⁻¹ raised to that. At a top it has the two modes across its own motion.", "°C": [200, 300, 400], "from the face to the shallow state": {"route": "PET-MAD's route has 2 saddles, of which DFT tried the highest 1. DFT tried the tops of 2 routes.", "inward": {"barrier_eV": {"rev-vdW-DF2": 1.62, "RPBE": 1.85, "BEEF-vdW": 1.76, "r²SCAN+rVV10": 1.73, "range": "0.23 eV, 13% of their mean size"}, "rev-vdW-DF2_zero_point_change_to_the_top_eV": -0.03, "rev-vdW-DF2_prefactor_at_300_°C_per_s": "8.3e+12", "log10_rate_constant_per_s": {"rev-vdW-DF2": [-4.1, -1.1, 1.0], "RPBE": [-6.6, -3.2, -0.7], "BEEF-vdW": [-5.6, -2.4, -0.1], "r²SCAN+rVV10": [-5.3, -2.1, 0.2], "range": [2.5, 2.1, 1.7]}}, "outward": {"barrier_eV": {"rev-vdW-DF2": 0.9, "RPBE": 0.77, "BEEF-vdW": 0.76, "r²SCAN+rVV10": 0.93, "range": "0.17 eV, 20% of their mean size"}, "rev-vdW-DF2_zero_point_change_to_the_top_eV": -0.04, "rev-vdW-DF2_prefactor_at_300_°C_per_s": "1.1e+13", "log10_rate_constant_per_s": {"rev-vdW-DF2": [3.8, 5.4, 6.6], "RPBE": [5.2, 6.6, 7.6], "BEEF-vdW": [5.2, 6.6, 7.6], "r²SCAN+rVV10": [3.5, 5.2, 6.4], "range": [1.7, 1.4, 1.2]}}, "top_in_rev-vdW-DF2": {"depth_Å": -0.18, "height_over_the_clean_face's_outermost_atoms_Å": -0.24, "nearest_neighbours_Å": {"Ti": [1.93, 1.94, 2.07, 2.15]}, "bader_charge_e": -1.37, "largest_move_of_a_film_atom_Å": 0.53, "strain_energy_of_the_film_without_its_guests_on_the_structures_mesh_eV": 0.62, "wavenumbers_cm-1": "298 558", "it_and_its_neighbours_Å": "O 0.00 0.00 -0.24; Ti -0.65 -1.77 0.16; Ti 0.11 1.92 -0.02; Ti 2.03 -0.37 0.00; Ti -1.24 0.18 -1.99"}, "minima_on_its_two_sides_in_rev-vdW-DF2": {"outer": {"is": "on the face", "depth_Å": -0.76, "eV_against_the_top_on_the_structures_mesh": -0.86}, "inner": {"is": "shallow", "depth_Å": 0.8, "eV_against_the_top_on_the_structures_mesh": -0.89}}}, "from the shallow state to the deep state": {"route": "PET-MAD's route has 3 saddles, of which DFT tried the highest 3.", "inward": {"barrier_eV": {"rev-vdW-DF2": 1.47, "RPBE": 1.46, "BEEF-vdW": 1.41, "r²SCAN+rVV10": 1.61, "range": "0.20 eV, 13% of their mean size"}, "rev-vdW-DF2_zero_point_change_to_the_top_eV": -0.03, "rev-vdW-DF2_prefactor_at_300_°C_per_s": "8.9e+12", "log10_rate_constant_per_s": {"rev-vdW-DF2": [-2.4, 0.4, 2.3], "RPBE": [-2.3, 0.4, 2.3], "BEEF-vdW": [-1.7, 0.9, 2.7], "r²SCAN+rVV10": [-3.9, -0.9, 1.2], "range": [2.2, 1.8, 1.5]}}, "outward": {"barrier_eV": {"rev-vdW-DF2": 2.14, "RPBE": 2.13, "BEEF-vdW": 2.09, "r²SCAN+rVV10": 2.32, "range": "0.23 eV, 11% of their mean size"}, "rev-vdW-DF2_zero_point_change_to_the_top_eV": -0.03, "rev-vdW-DF2_prefactor_at_300_°C_per_s": "8.2e+12", "log10_rate_constant_per_s": {"rev-vdW-DF2": [-9.6, -5.7, -2.9], "RPBE": [-9.5, -5.6, -2.8], "BEEF-vdW": [-9.0, -5.2, -2.5], "r²SCAN+rVV10": [-11.5, -7.2, -4.2], "range": [2.5, 2.0, 1.7]}}, "top_in_rev-vdW-DF2": {"depth_Å": 1.41, "height_over_the_clean_face's_outermost_atoms_Å": -1.46, "nearest_neighbours_Å": {"Ti": [1.95, 1.96, 1.98, 2.33, 2.34]}, "bader_charge_e": -1.36, "largest_move_of_a_film_atom_Å": 0.54, "strain_energy_of_the_film_without_its_guests_on_the_structures_mesh_eV": 1.0, "wavenumbers_cm-1": "405 549", "it_and_its_neighbours_Å": "O 0.00 0.00 -1.46; Ti 1.37 -1.15 -2.24; Ti -1.38 1.32 -1.93; Ti -0.42 -0.80 0.30; Ti 1.43 1.69 -2.19; Ti -1.54 -1.62 -2.16"}, "minima_on_its_two_sides_in_rev-vdW-DF2": {"outer": {"is": "shallow", "depth_Å": 0.8, "eV_against_the_top_on_the_structures_mesh": -1.45}, "inner": {"is": "shallow", "depth_Å": 1.99, "eV_against_the_top_on_the_structures_mesh": -0.78}}}}, "doubts": ["Some of these results are doubtful; see the notes after them."], "notes_on_the_results": {"doubts": ["The clean slab is 0.02 eV lower with spin in rev-vdW-DF2, with a moment of 5.1 μB. Every method's energy includes that gain, and the structure wasn't relaxed with it.", "The shallow state is 0.02 eV lower with spin in rev-vdW-DF2, with a moment of 6.9 μB. Every method's energy includes that gain, and the structure wasn't relaxed with it.", "The deep state is 0.02 eV lower with spin in rev-vdW-DF2, with a moment of 5.4 μB. Every method's energy includes that gain, and the structure wasn't relaxed with it.", "The top before the deep state may be too high, as another route couldn't be settled in DFT. The search hadn't ended after 99 DFT calculations."]}, "run_times": ["rev-vdW-DF2 single points on a crystal at several volumes in VASP (2 atoms): 539 s on 16 vCPUs (AMD EPYC).", "RPBE single points on a crystal at several volumes in VASP (2 atoms): 63 s on 16 vCPUs (AMD EPYC).", "BEEF-vdW single points on a crystal at several volumes in VASP (2 atoms): 542 s on 16 vCPUs (AMD EPYC).", "r²SCAN+rVV10 single points on a crystal at several volumes in VASP (2 atoms): 160 s on 16 vCPUs (AMD EPYC).", "a search with the learned potential PET-MAD, 6 runs (42 to 43 atoms): 3 to 1,732 s each on 16 vCPUs (AMD EPYC).", "rev-vdW-DF2 relaxation of a slab in VASP, with the learned potential PET-MAD choosing the steps, 7 runs (42 to 43 atoms): 1,056 to 3,832 s each on 16 vCPUs (AMD EPYC, Intel Xeon).", "rev-vdW-DF2 single point on a slab in VASP, with Bader's charges by critic2, 6 runs (42 to 43 atoms): 1,574 to 5,027 s each on 16 vCPUs (AMD EPYC, Intel Xeon).", "RPBE, BEEF-vdW and r²SCAN+rVV10 single points on a slab in VASP, 6 runs (42 to 43 atoms): 3,769 to 7,223 s each on 16 vCPUs (AMD EPYC, Intel Xeon).", "rev-vdW-DF2 test for spin in VASP (42 atoms): 10,992 s on 16 vCPUs (AMD EPYC).", "rev-vdW-DF2 test for spin, force constants of a guest, and single point without it in VASP (43 atoms): 6,473 s on 32 vCPUs (Intel Xeon).", "rev-vdW-DF2 test for spin, force constants of a guest, and single point without it in VASP, 4 runs (43 atoms): 8,101 to 21,739 s each on 16 vCPUs (AMD EPYC, Intel Xeon).", "rev-vdW-DF2 search for a saddle in VASP, with the learned potential PET-MAD choosing the steps, 5 runs (43 atoms): 2,751 to 5,921 s each on 16 vCPUs (AMD EPYC, Intel Xeon).", "rev-vdW-DF2 relaxations from a saddle's two sides in VASP, with the learned potential PET-MAD choosing the steps, 2 runs (43 atoms): 3,580 to 6,468 s each on 16 vCPUs (AMD EPYC, Intel Xeon).", "rev-vdW-DF2 band between two minima in VASP, with the learned potential PET-MAD choosing the steps, 2 runs (43 atoms): 26,065 to 29,037 s each on 32 vCPUs (AMD EPYC, Intel Xeon).", "rev-vdW-DF2 relaxation of a molecule, and its single points in four functionals, in VASP, 2 runs (2 to 3 atoms): 132 to 209 s each on 16 vCPUs (AMD EPYC)."]}